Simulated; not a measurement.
{"formula": "Zr4GaC3", "space_group": "P6_3/mmc", "property": "phonon-limited electrical resistivity", "method": {"name": "An attempt at harmonic phonons and their coupling to the electrons by linear response in r²SCAN, without spin–orbit coupling", "program": "dft", "known_error": "In our tests, several metals that have been made had an imaginary phonon in PBEsol, and of the 48 that didn't, three had one in r²SCAN."}, "structure": {"cell": {"a": 3.348, "c": 24.834}, "sites": [["Zr", "4e", 0, 0, 0.159], ["Zr", "4f", "1/3", "2/3", 0.0529], ["Ga", "2c", "1/3", "2/3", 0.25], ["C", "2a", 0, 0, 0], ["C", "4f", "1/3", "2/3", 0.612]], "relaxed_in": "r²SCAN", "starting_structure": "a calculated one, made by putting other elements into a structure from the Materials Project or the Crystallography Open Database and relaxing it with the learned potential PET-OMat"}, "values": {"resistivity_300K_microohm_cm": null}, "ground_state": {"method": "r²SCAN", "program": "dft", "energy_above_hull_meV_per_atom": 0, "magnetic_order": "none"}, "notes_on_the_results": {"notes": ["No value is given. In r²SCAN it has an imaginary harmonic phonon, of 4.7i meV at q = (0.5, 0, 0) in the reciprocal axes of the cell that is given. The crystal may distort, or be held by its atoms' own motion, or the functional may be wrong. A mode this small can also come from too few k-points. In that phonon, Ga has 94% of the atoms' mean square displacement. That displacement is 95% in the plane of a and b. Of the mean square motion between Ga and its nearest neighbours (Zr), 13% is along the bonds and the rest across them. The run stops at the first phonon past about 2.5i meV, so any that it hadn't reached may be more strongly imaginary."]}, "run_times": {"this_property": ["r²SCAN single point (16 atoms, 49 k-points): 10 s on 4 vCPUs (Intel Xeon Platinum 8488C).", "r²SCAN single point (16 atoms, 450 k-points): 5 s on 16 vCPUs (AMD EPYC).", "r²SCAN relaxation (16 atoms, 242 k-points, 3 steps): 21 s on 4 vCPUs (AMD EPYC).", "r²SCAN DFPT electron–phonon coupling with its ground state, Boltzmann resistivity and Eliashberg equations, stopped early after an imaginary phonon (16 atoms, 128 k-points, 16-point q-mesh): 28 min on 60 vCPUs (Intel Xeon).", "Together these used 28 vCPU-hours."]}}